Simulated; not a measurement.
{"material": "amorphous Nd₀.₆Ti₀.₄O₁.₇ on GaN", "family": "amorphous insulators on GaN and silicon carbide", "design": {"channel": "GaN", "host": "Nd", "guest": "Ti", "share": 0.4, "nitrogen": 0}, "what": "one periodic stack of amorphous Nd₀.₆Ti₀.₄O₁.₇ and GaN(0001), with two interfaces", "formula": "Ga120Nd24Ti16H18N120O77", "method": "Quenched from the melt with the learned potential PET-MAD, and partly relaxed in r²SCAN (our DFT code) with the channel's inner planes held. The barriers use this stack's line-up, HSE06 edges for the channel, and dielectric-dependent PBE0 edges for the vibrating glass. The channel is two mirrored halves, whose backs are capped with hydrogen and face each other across a gap.", "check_against_measurements": {"summary": "Barriers for holes were compared with 18 photoemission values from three groups, mostly of simple oxides on GaN. A change of insulator within one group's values was 0.63 eV off, against 1.03 eV for predicting no change, but among the metal oxides alone it was hardly better than predicting no change. Barriers for electrons failed the same check (1.6 eV off, no better than no change), and oxynitrides, the interface's own dipole and the other properties are unchecked.", "properties": {"barrier for holes": {"bar": "missed, with an error in a change of 0.63 eV, where 0.5 was allowed and predicting no change gives 1.03", "least_change_taken_as_resolved": "0.65 eV"}}, "failed": {"barrier for electrons": "an error in a change of 1.63 eV, against a bar of 0.50 and 1.60 for predicting no change"}}, "known_limit": "Against 12 measured cases on GaN and SiC, ten of this method's conduction edges were within about 0.8 eV, as often high as low. MgO's was about 3 eV too low, and that of an oxide of Al and Ti 1.5 eV too high. So a change in the barrier for electrons between insulators was no better than predicting none. Where our DFT code holds a lanthanide's 4f shell in the core, it uses pslibrary's PAW files with an added f projector. That projector was set by agreement with VASP, so a repeat in VASP isn't wholly independent.", "caveats": ["The learned potential treated Nd as La. DFT has Nd with its 4f shell in the core, so the edges leave out any 4f levels.", "By our own rule, a cell is partly crystallised if its cations' strongest Bragg peak is over half a perfect crystal's. Glassy ones have 0.15 to 0.4 of it, and some lie between.", "The hybrid's gaps of these glasses can miss those of real films by about 2 eV either way. Silica's is 9.9 eV against a measured 8.9 (Afanas'ev and Stesmans, 2000), and MgO's barriers on GaN are 2.3 eV for holes and 0.1 for electrons, against a measured 1.2 and 2.8 (Supardan and colleagues, 2019)."], "quench_ps": 13.8, "partly_crystallised": false, "strongest_bragg_peak_of_the_cations": 0.21, "barriers_ev": {"electrons": 1.703, "holes": 0.336}, "r2scan_gap_at_one_k_point_ev": 2.197, "largest_force_left_ev_angstrom": 0.162, "structure_from_learned_potential": {"lattice_angstrom": [[9.567, 5.524, 0.0], [-9.567, 5.524, 0.0], [0.0, 0.0, 47.21]], "sites_fractional": [["Ga", 0.9945, 0.4923, 0.595], ["Ga", 0.1775, 0.8361, 0.5951], ["Ga", 0.0032, 0.0063, 0.5982], ["Ga", 0.1695, 0.3392, 0.5952], ["Ga", 0.3277, 0.6623, 0.5836], ["Ga", 0.3339, 0.1681, 0.5936], ["Ga", 0.5025, 0.5006, 0.5948], ["Ga", 0.6691, 0.831, 0.5858], ["Ga", 0.5091, 0.9956, 0.5962], ["Ga", 0.6656, 0.3322, 0.5952], ["Ga", 0.8392, 0.6682, 0.5965], ["Ga", 0.8372, 0.1725, 0.5949], ["N", 0.16, 0.6615, 0.5798], ["N", 0.3431, 0.0021, 0.5814], ["N", 0.1664, 0.1695, 0.5811], ["N", 0.3379, 0.5005, 0.579], ["N", 0.4997, 0.8288, 0.5792], ["N", 0.5019, 0.3354, 0.581], ["N", 0.6723, 0.666, 0.5804], ["N", 0.8334, 0.0017, 0.5813], ["N", 0.6674, 0.1659, 0.5811], ["N", 0.832, 0.4997, 0.581], ["N", 0.0073, 0.8392, 0.5833], ["N", 0.0027, 0.3335, 0.5802], ["Ga", 0.162, 0.6659, 0.538], ["Ga", 0.3348, 0.0006, 0.5399], ["Ga", 0.1663, 0.1667, 0.5399], ["Ga", 0.3336, 0.4967, 0.5378], ["Ga", 0.5006, 0.8355, 0.537], ["Ga", 0.5006, 0.333, 0.5396], ["Ga", 0.6676, 0.6639, 0.5385], ["Ga", 0.8368, 0.0034, 0.5389], ["Ga", 0.6669, 0.1672, 0.5398], ["Ga", 0.8326, 0.4996, 0.5398], ["Ga", 0.0008, 0.8348, 0.5408], ["Ga", 0.0008, 0.3338, 0.5393], ["N", 0.0, 0.5, 0.5257], ["N", 0.1667, 0.8333, 0.5257], ["N", 0.0, 0.0, 0.5257], ["N", 0.1667, 0.3333, 0.5257], ["N", 0.3333, 0.6667, 0.5257], ["N", 0.3333, 0.1667, 0.5257], ["N", 0.5, 0.5, 0.5257], ["N", 0.6667, 0.8333, 0.5257], ["N", 0.5, 0.0, 0.5257], ["N", 0.6667, 0.3333, 0.5257], ["N", 0.8333, 0.6667, 0.5257], ["N", 0.8333, 0.1667, 0.5257], ["Ga", 0.0, 0.5, 0.4843], ["Ga", 0.1667, 0.8333, 0.4843], ["Ga", 0.0, 0.0, 0.4843], ["Ga", 0.1667, 0.3333, 0.4843], ["Ga", 0.3333, 0.6667, 0.4843], ["Ga", 0.3333, 0.1667, 0.4843], ["Ga", 0.5, 0.5, 0.4843], ["Ga", 0.6667, 0.8333, 0.4843], ["Ga", 0.5, 0.0, 0.4843], ["Ga", 0.6667, 0.3333, 0.4843], ["Ga", 0.8333, 0.6667, 0.4843], ["Ga", 0.8333, 0.1667, 0.4843], ["N", 0.1667, 0.6667, 0.4707], ["N", 0.3333, 1.0, 0.4707], ["N", 0.1667, 0.1667, 0.4707], ["N", 0.3333, 0.5, 0.4707], ["N", 0.5, 0.8333, 0.4707], ["N", 0.5, 0.3333, 0.4707], ["N", 0.6667, 0.6667, 0.4707], ["N", 0.8333, 1.0, 0.4707], ["N", 0.6667, 0.1667, 0.4707], ["N", 0.8333, 0.5, 0.4707], ["N", 0.0, 0.8333, 0.4707], ["N", 1.0, 0.3333, 0.4707], ["Ga", 0.1667, 0.6667, 0.4293], ["Ga", 0.3333, 1.0, 0.4293], ["Ga", 0.1667, 0.1667, 0.4293], ["Ga", 0.3333, 0.5, 0.4293], ["Ga", 0.5, 0.8333, 0.4293], ["Ga", 0.5, 0.3333, 0.4293], ["Ga", 0.6667, 0.6667, 0.4293], ["Ga", 0.8333, 1.0, 0.4293], ["Ga", 0.6667, 0.1667, 0.4293], ["Ga", 0.8333, 0.5, 0.4293], ["Ga", 0.0, 0.8333, 0.4293], ["Ga", 1.0, 0.3333, 0.4293], ["N", 0.0, 0.5, 0.4157], ["N", 0.1667, 0.8333, 0.4157], ["N", 0.0, 0.0, 0.4157], ["N", 0.1667, 0.3333, 0.4157], ["N", 0.3333, 0.6667, 0.4157], ["N", 0.3333, 0.1667, 0.4157], ["N", 0.5, 0.5, 0.4157], ["N", 0.6667, 0.8333, 0.4157], ["N", 0.5, 0.0, 0.4157], ["N", 0.6667, 0.3333, 0.4157], ["N", 0.8333, 0.6667, 0.4157], ["N", 0.8333, 0.1667, 0.4157], ["Ga", 0.0, 0.5, 0.3743], ["Ga", 0.1667, 0.8333, 0.3743], ["Ga", 0.0, 0.0, 0.3743], ["Ga", 0.1667, 0.3333, 0.3743], ["Ga", 0.3333, 0.6667, 0.3743], ["Ga", 0.3333, 0.1667, 0.3743], ["Ga", 0.5, 0.5, 0.3743], ["Ga", 0.6667, 0.8333, 0.3743], ["Ga", 0.5, 0.0, 0.3743], ["Ga", 0.6667, 0.3333, 0.3743], ["Ga", 0.8333, 0.6667, 0.3743], ["Ga", 0.8333, 0.1667, 0.3743], ["N", 0.1667, 0.6667, 0.3607], ["N", 0.3333, 1.0, 0.3607], ["N", 0.1667, 0.1667, 0.3607], ["N", 0.3333, 0.5, 0.3607], ["N", 0.5, 0.8333, 0.3607], ["N", 0.5, 0.3333, 0.3607], ["N", 0.6667, 0.6667, 0.3607], ["N", 0.8333, 1.0, 0.3607], ["N", 0.6667, 0.1667, 0.3607], ["N", 0.8333, 0.5, 0.3607], ["N", 0.0, 0.8333, 0.3607], ["N", 1.0, 0.3333, 0.3607], ["H", 0.3333, 1.0, 0.3391], ["H", 0.1667, 0.1667, 0.3391], ["H", 0.3333, 0.5, 0.3391], ["H", 0.5, 0.8333, 0.3391], ["H", 0.6667, 0.6667, 0.3391], ["H", 0.6667, 0.1667, 0.3391], ["H", 0.8333, 0.5, 0.3391], ["H", 0.0, 0.8333, 0.3391], ["H", 1.0, 0.3333, 0.3391], ["Ga", 0.9997, 0.5002, 0.9987], ["Ga", 0.1706, 0.8425, 0.0014], ["Ga", 0.9998, 0.0021, 0.008], ["Ga", 0.1683, 0.3376, 0.0005], ["Ga", 0.3318, 0.6716, 0.0015], ["Ga", 0.3381, 0.1688, 0.9984], ["Ga", 0.4954, 0.5026, 0.998], ["Ga", 0.6678, 0.8317, 1.0], ["Ga", 0.5033, 0.0008, 0.999], ["Ga", 0.6659, 0.3351, 0.9992], ["Ga", 0.8317, 0.6628, 0.001], ["Ga", 0.842, 0.1766, 0.0024], ["N", 0.1623, 0.6703, 0.0132], ["N", 0.3396, 0.0049, 0.0138], ["N", 0.1688, 0.1693, 0.0132], ["N", 0.3331, 0.5036, 0.0139], ["N", 0.5029, 0.8345, 0.0136], ["N", 0.5013, 0.3392, 0.0125], ["N", 0.6657, 0.6642, 0.013], ["N", 0.8324, 0.0024, 0.0144], ["N", 0.6692, 0.1696, 0.0128], ["N", 0.8341, 0.4988, 0.0137], ["N", 0.9973, 0.8331, 0.0144], ["N", 0.0066, 0.3415, 0.015], ["Ga", 0.1655, 0.6663, 0.0549], ["Ga", 0.335, 0.0013, 0.055], ["Ga", 0.1695, 0.1692, 0.0556], ["Ga", 0.3342, 0.5008, 0.0551], ["Ga", 0.5004, 0.8338, 0.055], ["Ga", 0.5008, 0.3349, 0.0543], ["Ga", 0.6658, 0.6655, 0.0547], ["Ga", 0.8312, 0.9999, 0.0562], ["Ga", 0.6662, 0.1671, 0.0547], ["Ga", 0.8335, 0.499, 0.055], ["Ga", 0.9995, 0.8313, 0.0562], ["Ga", 0.0015, 0.3353, 0.0557], ["N", 0.0, 0.5, 0.0686], ["N", 0.1667, 0.8333, 0.0686], ["N", 0.0, 0.0, 0.0686], ["N", 0.1667, 0.3333, 0.0686], ["N", 0.3333, 0.6667, 0.0686], ["N", 0.3333, 0.1667, 0.0686], ["N", 0.5, 0.5, 0.0686], ["N", 0.6667, 0.8333, 0.0686], ["N", 0.5, 0.0, 0.0686], ["N", 0.6667, 0.3333, 0.0686], ["N", 0.8333, 0.6667, 0.0686], ["N", 0.8333, 0.1667, 0.0686], ["Ga", 0.0, 0.5, 0.11], ["Ga", 0.1667, 0.8333, 0.11], ["Ga", 0.0, 0.0, 0.11], ["Ga", 0.1667, 0.3333, 0.11], ["Ga", 0.3333, 0.6667, 0.11], ["Ga", 0.3333, 0.1667, 0.11], ["Ga", 0.5, 0.5, 0.11], ["Ga", 0.6667, 0.8333, 0.11], ["Ga", 0.5, 0.0, 0.11], ["Ga", 0.6667, 0.3333, 0.11], ["Ga", 0.8333, 0.6667, 0.11], ["Ga", 0.8333, 0.1667, 0.11], ["N", 0.1667, 0.6667, 0.1236], ["N", 0.3333, 1.0, 0.1236], ["N", 0.1667, 0.1667, 0.1236], ["N", 0.3333, 0.5, 0.1236], ["N", 0.5, 0.8333, 0.1236], ["N", 0.5, 0.3333, 0.1236], ["N", 0.6667, 0.6667, 0.1236], ["N", 0.8333, 1.0, 0.1236], ["N", 0.6667, 0.1667, 0.1236], ["N", 0.8333, 0.5, 0.1236], ["N", 0.0, 0.8333, 0.1236], ["N", 1.0, 0.3333, 0.1236], ["Ga", 0.1667, 0.6667, 0.165], ["Ga", 0.3333, 1.0, 0.165], ["Ga", 0.1667, 0.1667, 0.165], ["Ga", 0.3333, 0.5, 0.165], ["Ga", 0.5, 0.8333, 0.165], ["Ga", 0.5, 0.3333, 0.165], ["Ga", 0.6667, 0.6667, 0.165], ["Ga", 0.8333, 1.0, 0.165], ["Ga", 0.6667, 0.1667, 0.165], ["Ga", 0.8333, 0.5, 0.165], ["Ga", 0.0, 0.8333, 0.165], ["Ga", 1.0, 0.3333, 0.165], ["N", 0.0, 0.5, 0.1786], ["N", 0.1667, 0.8333, 0.1786], ["N", 0.0, 0.0, 0.1786], ["N", 0.1667, 0.3333, 0.1786], ["N", 0.3333, 0.6667, 0.1786], ["N", 0.3333, 0.1667, 0.1786], ["N", 0.5, 0.5, 0.1786], ["N", 0.6667, 0.8333, 0.1786], ["N", 0.5, 0.0, 0.1786], ["N", 0.6667, 0.3333, 0.1786], ["N", 0.8333, 0.6667, 0.1786], ["N", 0.8333, 0.1667, 0.1786], ["Ga", 0.0, 0.5, 0.2201], ["Ga", 0.1667, 0.8333, 0.2201], ["Ga", 0.0, 0.0, 0.2201], ["Ga", 0.1667, 0.3333, 0.2201], ["Ga", 0.3333, 0.6667, 0.2201], ["Ga", 0.3333, 0.1667, 0.2201], ["Ga", 0.5, 0.5, 0.2201], ["Ga", 0.6667, 0.8333, 0.2201], ["Ga", 0.5, 0.0, 0.2201], ["Ga", 0.6667, 0.3333, 0.2201], ["Ga", 0.8333, 0.6667, 0.2201], ["Ga", 0.8333, 0.1667, 0.2201], ["N", 0.1667, 0.6667, 0.2336], ["N", 0.3333, 1.0, 0.2336], ["N", 0.1667, 0.1667, 0.2336], ["N", 0.3333, 0.5, 0.2336], ["N", 0.5, 0.8333, 0.2336], ["N", 0.5, 0.3333, 0.2336], ["N", 0.6667, 0.6667, 0.2336], ["N", 0.8333, 1.0, 0.2336], ["N", 0.6667, 0.1667, 0.2336], ["N", 0.8333, 0.5, 0.2336], ["N", 0.0, 0.8333, 0.2336], ["N", 1.0, 0.3333, 0.2336], ["H", 0.3333, 1.0, 0.2552], ["H", 0.1667, 0.1667, 0.2552], ["H", 0.3333, 0.5, 0.2552], ["H", 0.5, 0.8333, 0.2552], ["H", 0.6667, 0.6667, 0.2552], ["H", 0.6667, 0.1667, 0.2552], ["H", 0.8333, 0.5, 0.2552], ["H", 0.0, 0.8333, 0.2552], ["H", 1.0, 0.3333, 0.2552], ["O", 0.2806, 0.0333, 0.9015], ["Nd", 0.6699, 0.6819, 0.9265], ["Ti", 0.0119, 0.7822, 0.9421], ["O", 0.275, 0.3998, 0.7396], ["Ti", 0.8223, 0.4457, 0.9371], ["O", 0.8499, 0.6532, 0.9614], ["O", 0.0928, 0.705, 0.9222], ["Nd", 0.9416, 0.0053, 0.8749], ["O", 0.9842, 0.0443, 0.635], ["O", 0.6169, 0.7525, 0.6719], ["O", 0.1898, 0.1809, 0.859], ["O", 0.2059, 0.3928, 0.6321], ["Nd", 0.7732, 0.9944, 0.6617], ["O", 0.7007, 0.8383, 0.9618], ["Ti", 0.71, 0.2046, 0.8807], ["O", 0.2584, 0.6756, 0.6905], ["O", 0.6245, 0.1181, 0.7748], ["Nd", 0.6787, 0.7597, 0.742], ["O", 0.6797, 0.3521, 0.9597], ["O", 0.1311, 0.9387, 0.6698], ["O", 0.4418, 0.4123, 0.8956], ["O", 0.9579, 0.8583, 0.9155], ["Nd", 0.8085, 0.1027, 0.8031], ["Ti", 0.0261, 0.3212, 0.9367], ["O", 0.307, 0.6772, 0.9626], ["O", 0.7639, 0.11, 0.8573], ["Ti", 0.0324, 0.9142, 0.7003], ["Nd", 0.9544, 0.8408, 0.8052], ["O", 0.5114, 0.5318, 0.6325], ["O", 0.18, 0.3593, 0.9612], ["O", 0.8435, 0.3413, 0.8063], ["Nd", 0.3414, 0.8888, 0.9257], ["O", 0.9798, 0.0495, 0.8231], ["O", 0.7248, 0.8862, 0.8997], ["O", 0.348, 0.1874, 0.9609], ["O", 0.7148, 0.1682, 0.6813], ["Ti", 0.215, 0.4921, 0.7122], ["O", 0.3127, 0.3942, 0.8203], ["O", 0.139, 0.033, 0.7709], ["O", 0.533, 0.9561, 0.6333], ["O", 0.0505, 0.3473, 0.7066], ["Nd", 0.5612, 0.863, 0.8647], ["O", 0.0027, 0.1745, 0.9164], ["O", 0.333, 0.4638, 0.6874], ["O", 0.4439, 0.9316, 0.8224], ["O", 0.4333, 0.225, 0.744], ["O", 0.3983, 0.9802, 0.7058], ["Nd", 0.9386, 0.6014, 0.7349], ["Nd", 0.2748, 0.2216, 0.9219], ["O", 0.451, 0.294, 0.6868], ["Nd", 0.3915, 0.0312, 0.6579], ["O", 0.1809, 0.4576, 0.9147], ["O", 0.6623, 0.5595, 0.8169], ["Nd", 0.6438, 0.4873, 0.8656], ["Nd", 0.6598, 0.5448, 0.669], ["O", 0.5451, 0.6333, 0.8582], ["O", 0.441, 0.6814, 0.9133], ["O", 0.8443, 0.6946, 0.7646], ["Ti", 0.2506, 0.0338, 0.7443], ["Ti", 0.1366, 0.2422, 0.8244], ["O", 0.8914, 0.1953, 0.9647], ["Nd", 0.0326, 0.1637, 0.7422], ["Nd", 0.0328, 0.6776, 0.66], ["O", 0.8251, 0.9863, 0.7631], ["Nd", 0.3439, 0.067, 0.8545], ["O", 0.6619, 0.323, 0.6351], ["Nd", 0.3009, 0.488, 0.8691], ["Nd", 0.4002, 0.6441, 0.6536], ["O", 0.4878, 0.8117, 0.7308], ["Nd", 0.0165, 0.7037, 0.8765], ["Ti", 0.8043, 0.324, 0.655], ["O", 0.7862, 0.5444, 0.9089], ["O", 0.9766, 0.4699, 0.959], ["Ti", 0.986, 0.4546, 0.8304], ["O", 0.2269, 0.8159, 0.6314], ["O", 0.8966, 0.7944, 0.8544], ["O", 0.8911, 0.7265, 0.698], ["O", 0.3335, 0.8386, 0.8713], ["O", 0.8399, 0.1961, 0.6333], ["O", 0.188, 0.1132, 0.7159], ["Nd", 0.6559, 0.3728, 0.7887], ["O", 0.5154, 0.9905, 0.9605], ["O", 0.5817, 0.0499, 0.8992], ["Ti", 0.4172, 0.3579, 0.7193], ["O", 0.0701, 0.2707, 0.7878], ["O", 0.1962, 0.6115, 0.7416], ["O", 0.1438, 0.5933, 0.8586], ["O", 0.9691, 0.4765, 0.6337], ["O", 0.336, 0.9276, 0.7608], ["O", 0.1127, 0.5953, 0.8061], ["Ti", 0.2558, 0.7404, 0.8343], ["Ti", 0.5698, 0.6628, 0.817], ["O", 0.323, 0.1636, 0.6321], ["O", 0.838, 0.4609, 0.6824], ["O", 0.5772, 0.5179, 0.7219], ["O", 0.052, 0.3298, 0.8426], ["O", 0.6893, 0.8463, 0.82], ["O", 0.3808, 0.671, 0.8264], ["O", 0.9193, 0.9973, 0.7009], ["O", 0.1647, 0.8907, 0.9638], ["O", 0.4739, 0.5341, 0.9591], ["O", 0.8425, 0.6668, 0.635], ["Nd", 0.6177, 0.1801, 0.7237], ["O", 0.127, 0.8536, 0.727], ["Ti", 0.453, 0.0258, 0.7907], ["Ti", 0.3336, 0.5609, 0.9408], ["Nd", 0.193, 0.2239, 0.6606], ["O", 0.757, 0.3872, 0.7468], ["O", 0.871, 0.4898, 0.8529], ["O", 0.8321, 0.3074, 0.9133], ["Ti", 0.3317, 0.8055, 0.724], ["Nd", 0.2679, 0.5219, 0.7824], ["O", 0.5924, 0.2504, 0.8638], ["Nd", 0.7196, 0.0286, 0.9369], ["O", 0.4412, 0.1683, 0.8058], ["O", 0.159, 0.8439, 0.8315], ["O", 0.518, 0.6391, 0.779]]}, "structure_after_r2scan": {"lattice_angstrom": [[9.567, 5.524, 0.0], [-9.567, 5.524, 0.0], [0.0, 0.0, 47.21]], "sites_fractional": [["Ga", 0.9928, 0.49, 0.596], ["Ga", 0.1738, 0.8316, 0.596], ["Ga", 0.9983, 0.0022, 0.598], ["Ga", 0.1679, 0.3355, 0.5964], ["Ga", 0.3277, 0.6631, 0.5853], ["Ga", 0.3313, 0.1646, 0.5958], ["Ga", 0.5012, 0.497, 0.5962], ["Ga", 0.6667, 0.8291, 0.5872], ["Ga", 0.5076, 0.9966, 0.5961], ["Ga", 0.6644, 0.3305, 0.5953], ["Ga", 0.8376, 0.6652, 0.5973], ["Ga", 0.8353, 0.1697, 0.5955], ["N", 0.1587, 0.6591, 0.58], ["N", 0.3394, 0.9991, 0.5819], ["N", 0.1652, 0.1666, 0.5818], ["N", 0.3367, 0.4998, 0.5803], ["N", 0.4989, 0.8288, 0.5792], ["N", 0.4985, 0.3313, 0.5815], ["N", 0.6704, 0.6639, 0.5811], ["N", 0.8311, 0.9997, 0.581], ["N", 0.6671, 0.1654, 0.5809], ["N", 0.8311, 0.4977, 0.5812], ["N", 0.0048, 0.8362, 0.5833], ["N", 0.002, 0.3317, 0.5808], ["Ga", 0.1622, 0.6655, 0.5386], ["Ga", 0.3343, 0.0006, 0.5405], ["Ga", 0.1664, 0.1665, 0.5406], ["Ga", 0.3335, 0.4969, 0.5388], ["Ga", 0.5005, 0.8352, 0.5375], ["Ga", 0.4998, 0.3321, 0.5402], ["Ga", 0.6676, 0.6639, 0.5392], ["Ga", 0.8359, 0.0028, 0.5392], ["Ga", 0.667, 0.1672, 0.54], ["Ga", 0.8327, 0.4995, 0.5402], ["Ga", 0.0006, 0.8343, 0.5412], ["Ga", 0.0007, 0.3336, 0.5399], ["N", 0.0, 0.5, 0.5257], ["N", 0.1667, 0.8333, 0.5257], ["N", 0.0, 0.0, 0.5257], ["N", 0.1667, 0.3333, 0.5257], ["N", 0.3333, 0.6667, 0.5257], ["N", 0.3333, 0.1667, 0.5257], ["N", 0.5, 0.5, 0.5257], ["N", 0.6667, 0.8333, 0.5257], ["N", 0.5, 0.0, 0.5257], ["N", 0.6667, 0.3333, 0.5257], ["N", 0.8333, 0.6667, 0.5257], ["N", 0.8333, 0.1667, 0.5257], ["Ga", 0.0, 0.5, 0.4843], ["Ga", 0.1667, 0.8333, 0.4843], ["Ga", 0.0, 0.0, 0.4843], ["Ga", 0.1667, 0.3333, 0.4843], ["Ga", 0.3333, 0.6667, 0.4843], ["Ga", 0.3333, 0.1667, 0.4843], ["Ga", 0.5, 0.5, 0.4843], ["Ga", 0.6667, 0.8333, 0.4843], ["Ga", 0.5, 0.0, 0.4843], ["Ga", 0.6667, 0.3333, 0.4843], ["Ga", 0.8333, 0.6667, 0.4843], ["Ga", 0.8333, 0.1667, 0.4843], ["N", 0.1667, 0.6667, 0.4707], ["N", 0.3333, 1.0, 0.4707], ["N", 0.1667, 0.1667, 0.4707], ["N", 0.3333, 0.5, 0.4707], ["N", 0.5, 0.8333, 0.4707], ["N", 0.5, 0.3333, 0.4707], ["N", 0.6667, 0.6667, 0.4707], ["N", 0.8333, 1.0, 0.4707], ["N", 0.6667, 0.1667, 0.4707], ["N", 0.8333, 0.5, 0.4707], ["N", 0.0, 0.8333, 0.4707], ["N", 1.0, 0.3333, 0.4707], ["Ga", 0.1667, 0.6667, 0.4293], ["Ga", 0.3333, 1.0, 0.4293], ["Ga", 0.1667, 0.1667, 0.4293], ["Ga", 0.3333, 0.5, 0.4293], ["Ga", 0.5, 0.8333, 0.4293], ["Ga", 0.5, 0.3333, 0.4293], ["Ga", 0.6667, 0.6667, 0.4293], ["Ga", 0.8333, 1.0, 0.4293], ["Ga", 0.6667, 0.1667, 0.4293], ["Ga", 0.8333, 0.5, 0.4293], ["Ga", 0.0, 0.8333, 0.4293], ["Ga", 1.0, 0.3333, 0.4293], ["N", 0.0, 0.5, 0.4157], ["N", 0.1667, 0.8333, 0.4157], ["N", 0.0, 0.0, 0.4157], ["N", 0.1667, 0.3333, 0.4157], ["N", 0.3333, 0.6667, 0.4157], ["N", 0.3333, 0.1667, 0.4157], ["N", 0.5, 0.5, 0.4157], ["N", 0.6667, 0.8333, 0.4157], ["N", 0.5, 0.0, 0.4157], ["N", 0.6667, 0.3333, 0.4157], ["N", 0.8333, 0.6667, 0.4157], ["N", 0.8333, 0.1667, 0.4157], ["Ga", 0.0, 0.5, 0.3743], ["Ga", 0.1667, 0.8333, 0.3743], ["Ga", 0.0, 0.0, 0.3743], ["Ga", 0.1667, 0.3333, 0.3743], ["Ga", 0.3333, 0.6667, 0.3743], ["Ga", 0.3333, 0.1667, 0.3743], ["Ga", 0.5, 0.5, 0.3743], ["Ga", 0.6667, 0.8333, 0.3743], ["Ga", 0.5, 0.0, 0.3743], ["Ga", 0.6667, 0.3333, 0.3743], ["Ga", 0.8333, 0.6667, 0.3743], ["Ga", 0.8333, 0.1667, 0.3743], ["N", 0.1667, 0.6667, 0.3607], ["N", 0.3333, 1.0, 0.3607], ["N", 0.1667, 0.1667, 0.3607], ["N", 0.3333, 0.5, 0.3607], ["N", 0.5, 0.8333, 0.3607], ["N", 0.5, 0.3333, 0.3607], ["N", 0.6667, 0.6667, 0.3607], ["N", 0.8333, 1.0, 0.3607], ["N", 0.6667, 0.1667, 0.3607], ["N", 0.8333, 0.5, 0.3607], ["N", 0.0, 0.8333, 0.3607], ["N", 1.0, 0.3333, 0.3607], ["H", 0.3333, 1.0, 0.3391], ["H", 0.1667, 0.1667, 0.3391], ["H", 0.3333, 0.5, 0.3391], ["H", 0.5, 0.8333, 0.3391], ["H", 0.6667, 0.6667, 0.3391], ["H", 0.6667, 0.1667, 0.3391], ["H", 0.8333, 0.5, 0.3391], ["H", 0.0, 0.8333, 0.3391], ["H", 1.0, 0.3333, 0.3391], ["Ga", 0.9973, 0.4984, 0.9976], ["Ga", 0.1703, 0.8415, 0.0002], ["Ga", 0.9991, 0.0025, 0.0072], ["Ga", 0.1678, 0.3364, 0.0001], ["Ga", 0.3304, 0.6701, 0.0004], ["Ga", 0.3359, 0.1692, 0.9974], ["Ga", 0.4957, 0.5028, 0.9972], ["Ga", 0.6673, 0.8321, 0.9993], ["Ga", 0.5013, 0.9995, 0.9975], ["Ga", 0.665, 0.3344, 0.9989], ["Ga", 0.8315, 0.664, 0.0002], ["Ga", 0.8405, 0.1747, 0.0012], ["N", 0.1611, 0.6687, 0.0126], ["N", 0.3384, 0.0047, 0.0131], ["N", 0.1677, 0.1692, 0.0136], ["N", 0.3329, 0.5033, 0.0135], ["N", 0.5011, 0.8334, 0.0131], ["N", 0.5006, 0.3387, 0.0122], ["N", 0.6657, 0.6649, 0.0128], ["N", 0.8317, 0.002, 0.0144], ["N", 0.6679, 0.1683, 0.0124], ["N", 0.8335, 0.4991, 0.0132], ["N", 0.9982, 0.8339, 0.0139], ["N", 0.005, 0.3404, 0.0143], ["Ga", 0.1652, 0.666, 0.0543], ["Ga", 0.3351, 0.0014, 0.0543], ["Ga", 0.1692, 0.1691, 0.0554], ["Ga", 0.3341, 0.5009, 0.0546], ["Ga", 0.5001, 0.8337, 0.0544], ["Ga", 0.5005, 0.3348, 0.0538], ["Ga", 0.6657, 0.6657, 0.0543], ["Ga", 0.8312, 1.0, 0.0558], ["Ga", 0.6659, 0.1667, 0.0541], ["Ga", 0.8335, 0.4991, 0.0544], ["Ga", 0.9997, 0.8316, 0.0557], ["Ga", 0.0012, 0.3352, 0.0551], ["N", 0.0, 0.5, 0.0686], ["N", 0.1667, 0.8333, 0.0686], ["N", 0.0, 0.0, 0.0686], ["N", 0.1667, 0.3333, 0.0686], ["N", 0.3333, 0.6667, 0.0686], ["N", 0.3333, 0.1667, 0.0686], ["N", 0.5, 0.5, 0.0686], ["N", 0.6667, 0.8333, 0.0686], ["N", 0.5, 0.0, 0.0686], ["N", 0.6667, 0.3333, 0.0686], ["N", 0.8333, 0.6667, 0.0686], ["N", 0.8333, 0.1667, 0.0686], ["Ga", 0.0, 0.5, 0.11], ["Ga", 0.1667, 0.8333, 0.11], ["Ga", 0.0, 0.0, 0.11], ["Ga", 0.1667, 0.3333, 0.11], ["Ga", 0.3333, 0.6667, 0.11], ["Ga", 0.3333, 0.1667, 0.11], ["Ga", 0.5, 0.5, 0.11], ["Ga", 0.6667, 0.8333, 0.11], ["Ga", 0.5, 0.0, 0.11], ["Ga", 0.6667, 0.3333, 0.11], ["Ga", 0.8333, 0.6667, 0.11], ["Ga", 0.8333, 0.1667, 0.11], ["N", 0.1667, 0.6667, 0.1236], ["N", 0.3333, 1.0, 0.1236], ["N", 0.1667, 0.1667, 0.1236], ["N", 0.3333, 0.5, 0.1236], ["N", 0.5, 0.8333, 0.1236], ["N", 0.5, 0.3333, 0.1236], ["N", 0.6667, 0.6667, 0.1236], ["N", 0.8333, 1.0, 0.1236], ["N", 0.6667, 0.1667, 0.1236], ["N", 0.8333, 0.5, 0.1236], ["N", 0.0, 0.8333, 0.1236], ["N", 1.0, 0.3333, 0.1236], ["Ga", 0.1667, 0.6667, 0.165], ["Ga", 0.3333, 1.0, 0.165], ["Ga", 0.1667, 0.1667, 0.165], ["Ga", 0.3333, 0.5, 0.165], ["Ga", 0.5, 0.8333, 0.165], ["Ga", 0.5, 0.3333, 0.165], ["Ga", 0.6667, 0.6667, 0.165], ["Ga", 0.8333, 1.0, 0.165], ["Ga", 0.6667, 0.1667, 0.165], ["Ga", 0.8333, 0.5, 0.165], ["Ga", 0.0, 0.8333, 0.165], ["Ga", 1.0, 0.3333, 0.165], ["N", 0.0, 0.5, 0.1786], ["N", 0.1667, 0.8333, 0.1786], ["N", 0.0, 0.0, 0.1786], ["N", 0.1667, 0.3333, 0.1786], ["N", 0.3333, 0.6667, 0.1786], ["N", 0.3333, 0.1667, 0.1786], ["N", 0.5, 0.5, 0.1786], ["N", 0.6667, 0.8333, 0.1786], ["N", 0.5, 0.0, 0.1786], ["N", 0.6667, 0.3333, 0.1786], ["N", 0.8333, 0.6667, 0.1786], ["N", 0.8333, 0.1667, 0.1786], ["Ga", 0.0, 0.5, 0.2201], ["Ga", 0.1667, 0.8333, 0.2201], ["Ga", 0.0, 0.0, 0.2201], ["Ga", 0.1667, 0.3333, 0.2201], ["Ga", 0.3333, 0.6667, 0.2201], ["Ga", 0.3333, 0.1667, 0.2201], ["Ga", 0.5, 0.5, 0.2201], ["Ga", 0.6667, 0.8333, 0.2201], ["Ga", 0.5, 0.0, 0.2201], ["Ga", 0.6667, 0.3333, 0.2201], ["Ga", 0.8333, 0.6667, 0.2201], ["Ga", 0.8333, 0.1667, 0.2201], ["N", 0.1667, 0.6667, 0.2336], ["N", 0.3333, 1.0, 0.2336], ["N", 0.1667, 0.1667, 0.2336], ["N", 0.3333, 0.5, 0.2336], ["N", 0.5, 0.8333, 0.2336], ["N", 0.5, 0.3333, 0.2336], ["N", 0.6667, 0.6667, 0.2336], ["N", 0.8333, 1.0, 0.2336], ["N", 0.6667, 0.1667, 0.2336], ["N", 0.8333, 0.5, 0.2336], ["N", 0.0, 0.8333, 0.2336], ["N", 1.0, 0.3333, 0.2336], ["H", 0.3333, 1.0, 0.2552], ["H", 0.1667, 0.1667, 0.2552], ["H", 0.3333, 0.5, 0.2552], ["H", 0.5, 0.8333, 0.2552], ["H", 0.6667, 0.6667, 0.2552], ["H", 0.6667, 0.1667, 0.2552], ["H", 0.8333, 0.5, 0.2552], ["H", 0.0, 0.8333, 0.2552], ["H", 1.0, 0.3333, 0.2552], ["O", 0.2759, 0.0182, 0.9017], ["Nd", 0.674, 0.689, 0.9267], ["Ti", 0.0098, 0.7752, 0.9402], ["O", 0.2594, 0.3963, 0.7426], ["Ti", 0.8134, 0.4311, 0.9355], ["O", 0.8464, 0.6592, 0.9609], ["O", 0.0849, 0.6942, 0.9199], ["Nd", 0.9285, 0.9921, 0.874], ["O", 0.97, 0.0318, 0.6348], ["O", 0.6069, 0.7462, 0.669], ["O", 0.1742, 0.143, 0.8576], ["O", 0.1997, 0.3745, 0.6338], ["Nd", 0.7559, 0.987, 0.6633], ["O", 0.7033, 0.8448, 0.9614], ["Ti", 0.6934, 0.1864, 0.879], ["O", 0.2506, 0.6589, 0.6922], ["O", 0.6152, 0.1137, 0.7747], ["Nd", 0.6597, 0.7472, 0.7503], ["O", 0.6757, 0.3462, 0.9595], ["O", 0.1232, 0.9253, 0.6706], ["O", 0.4164, 0.3884, 0.8946], ["O", 0.9534, 0.8519, 0.9139], ["Nd", 0.7957, 0.0879, 0.8026], ["Ti", 0.026, 0.3109, 0.9361], ["O", 0.3035, 0.6703, 0.9616], ["O", 0.7448, 0.0888, 0.8556], ["Ti", 0.0205, 0.9062, 0.7006], ["Nd", 0.9564, 0.8463, 0.8067], ["O", 0.508, 0.5158, 0.6339], ["O", 0.1775, 0.3556, 0.961], ["O", 0.834, 0.3195, 0.8097], ["Nd", 0.3338, 0.8713, 0.9238], ["O", 0.9583, 0.0404, 0.8241], ["O", 0.7176, 0.8825, 0.8999], ["O", 0.3301, 0.1857, 0.9605], ["O", 0.7034, 0.1622, 0.681], ["Ti", 0.1936, 0.4815, 0.7165], ["O", 0.2981, 0.3839, 0.8233], ["O", 0.1311, 0.0373, 0.7715], ["O", 0.5256, 0.9583, 0.6331], ["O", 0.0283, 0.3379, 0.7123], ["Nd", 0.5525, 0.8492, 0.8637], ["O", 0.0081, 0.1661, 0.9157], ["O", 0.3095, 0.4263, 0.6902], ["O", 0.4341, 0.9152, 0.8215], ["O", 0.4165, 0.2254, 0.7444], ["O", 0.3988, 0.9685, 0.7059], ["Nd", 0.9281, 0.6066, 0.7381], ["Nd", 0.2558, 0.1972, 0.919], ["O", 0.4881, 0.3069, 0.691], ["Nd", 0.3745, 0.0043, 0.6586], ["O", 0.176, 0.4501, 0.9145], ["O", 0.6359, 0.522, 0.8195], ["Nd", 0.6231, 0.4646, 0.8676], ["Nd", 0.6628, 0.5478, 0.6705], ["O", 0.5404, 0.6233, 0.8606], ["O", 0.4348, 0.675, 0.9122], ["O", 0.841, 0.7031, 0.7679], ["Ti", 0.2426, 0.0368, 0.745], ["Ti", 0.1236, 0.2296, 0.8263], ["O", 0.8856, 0.1865, 0.9636], ["Nd", 0.0273, 0.1583, 0.7431], ["Nd", 0.022, 0.6668, 0.6618], ["O", 0.8188, 0.9837, 0.762], ["Nd", 0.3314, 0.047, 0.854], ["O", 0.6605, 0.3219, 0.6346], ["Nd", 0.293, 0.4842, 0.8697], ["Nd", 0.3787, 0.6018, 0.6574], ["O", 0.4711, 0.7879, 0.7353], ["Nd", 0.9973, 0.6894, 0.8755], ["Ti", 0.7959, 0.3163, 0.6554], ["O", 0.7742, 0.5374, 0.9088], ["O", 0.968, 0.4643, 0.958], ["Ti", 0.9767, 0.4374, 0.8336], ["O", 0.2144, 0.802, 0.6323], ["O", 0.8846, 0.7861, 0.8537], ["O", 0.8823, 0.7162, 0.6984], ["O", 0.3296, 0.8284, 0.8713], ["O", 0.8322, 0.1876, 0.6337], ["O", 0.18, 0.1114, 0.7151], ["Nd", 0.6496, 0.3463, 0.7929], ["O", 0.5101, 0.9835, 0.9592], ["O", 0.5681, 0.0334, 0.8982], ["Ti", 0.4117, 0.3667, 0.7189], ["O", 0.0589, 0.2606, 0.7899], ["O", 0.1738, 0.6034, 0.7437], ["O", 0.1315, 0.5831, 0.8609], ["O", 0.9681, 0.4728, 0.6345], ["O", 0.3208, 0.9201, 0.7603], ["O", 0.1025, 0.5751, 0.8086], ["Ti", 0.2455, 0.7268, 0.8361], ["Ti", 0.5565, 0.6376, 0.8193], ["O", 0.3131, 0.1481, 0.6343], ["O", 0.8253, 0.4528, 0.6832], ["O", 0.5639, 0.5339, 0.7217], ["O", 0.0463, 0.3165, 0.8473], ["O", 0.6769, 0.8233, 0.8182], ["O", 0.3709, 0.6569, 0.8297], ["O", 0.9257, 0.009, 0.697], ["O", 0.1654, 0.8769, 0.9622], ["O", 0.4796, 0.5391, 0.9588], ["O", 0.8436, 0.6613, 0.6357], ["Nd", 0.607, 0.2147, 0.7199], ["O", 0.1113, 0.8534, 0.7282], ["Ti", 0.4438, 0.013, 0.79], ["Ti", 0.3326, 0.5538, 0.9399], ["Nd", 0.1646, 0.1885, 0.6618], ["O", 0.7443, 0.3954, 0.7491], ["O", 0.8564, 0.4724, 0.8548], ["O", 0.814, 0.2879, 0.9123], ["Ti", 0.3272, 0.7992, 0.7261], ["Nd", 0.2503, 0.5036, 0.7853], ["O", 0.5749, 0.2327, 0.8624], ["Nd", 0.7104, 0.0257, 0.9356], ["O", 0.4269, 0.1507, 0.8061], ["O", 0.1464, 0.8302, 0.8324], ["O", 0.4933, 0.6098, 0.7821]]}, "definitions": "The barrier for holes is the channel's valence edge less the insulator's, and that for electrons is the insulator's conduction edge less the channel's. By our own rule, the glass's valence edge passes over one filled level for every 20 anions, which in oxides usually puts it 0.2 to 0.7 eV under the highest, and with nitrogen can put it further. Its conduction edge passes over up to as many empty levels that are spread over fewer than ten atoms.", "run_times": ["r²SCAN and HSE06 on the channel's crystal in our DFT code (4 atoms): 11 s on 16 vCPUs (Intel Xeon).", "melt, quench and vibrations of the glass with PET-MAD, 6 runs (100 atoms): 1,339 to 1,452 s each on 4 vCPUs (AMD EPYC).", "r²SCAN relaxation of the glass in our DFT code, 6 runs (100 atoms): 347 to 812 s each on 16 vCPUs (AMD EPYC, Intel Xeon).", "levels of the glass in our DFT code, once with HSE06 and twice with dielectric-dependent PBE0, 6 runs (100 atoms): 278 to 523 s each on 16 vCPUs (AMD EPYC, Intel Xeon).", "melt and quench of the insulator on the channel with PET-MAD, 10 runs (285 atoms): 710 to 1,523 s each on 16 vCPUs (AMD EPYC, Intel Xeon).", "r²SCAN relaxation of the stack in our DFT code, 10 runs (375 atoms): 509 to 1,657 s each on 16 vCPUs (AMD EPYC, Intel Xeon)."]}